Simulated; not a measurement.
{"formula": "HoH2Br", "space_group": "R-3m", "property": "refractive index and optical absorption", "method": {"name": "r²SCAN+rVV10 by independent particles, moved to HSE06's gap, without excitons, local fields, phonons or spin–orbit coupling", "program": "our DFT code", "known_error": "We have no test with 4f electrons held in the core, and in our tests on 54 other crystals with direct gaps over 1.2 eV, it missed the refractive index measured below the gap by 3% on average."}, "notes": ["Local fields would lower the index and the absorption most for light polarised perpendicular to its layers. In our tests on four layered semiconductors, that index less the one within the layers was 0.2 to 0.6 too high, so a large birefringence may be half the real one, and a small one many times too small or of the wrong sign. The 4f electrons of Ho are held in the core, so every transition from or to them is missing, and the real crystal can absorb light below these onsets.", "The onsets share the error of HSE06's gap. In our tests on six semiconductors with 4f electrons in the core, HSE06's gap was narrower than the measured one, mostly an edge of absorption, by 0.35 eV on average and by up to 0.6.", "The remaining notes are on the crystal's structure and ground state.", "Ho is calculated as trivalent, with its 4f electrons held in the core, so their moment and levels are left out. Its PAW file is pslibrary's, regenerated with an added f projector that was set by agreement with VASP.", "The gap in r²SCAN+rVV10 is typically 20 to 30% too narrow, by our tests."], "structure": {"cell": {"a": 3.706, "c": 30.67}, "sites": [["Ho", "6c", 0, 0, 0.1152], ["H", "6c", 0, 0, 0.1865], ["H", "6c", 0, 0, 0.4548], ["Br", "6c", 0, 0, 0.281]], "relaxed_in": "r²SCAN+rVV10", "starting_structure": "a calculated one, made by putting other elements into a structure from the Materials Project or the Crystallography Open Database and relaxing it with the learned potential PET-OMat"}, "values": {"refractive_index_at_long_wavelengths": 2.26, "electronic_permittivity": 5.11, "refractive_index_at_589_nm": 2.41, "refractive_index_at_589_nm_by_polarisation": {"across c": 2.5, "along c": 2.24}, "birefringence_at_long_wavelengths": 0.151, "birefringence_at_589_nm": 0.256, "abbe_number": null, "onset_of_direct_absorption_at_1_per_μm_eV": 2.73, "onset_above_band_gap_eV": 0.34, "onset_of_direct_absorption_at_10_per_μm_eV": 2.73, "direct_absorption_at_589_nm_per_μm": 0, "efficiency_of_an_ideal_solar_cell_0.5_μm_thick_by_direct_absorption_percent": 7.0}, "ground_state": {"method": "r²SCAN+rVV10", "program": "our DFT code", "energy_above_hull_meV_per_atom": 0, "magnetic_order_without_4f_moments": "none"}, "notes_on_the_results": {"notes": ["Every transition is moved up by 0.42 eV, which makes the least direct gap 2.73 eV, as in HSE06. The band gap in HSE06 is 2.39 eV, and without phonons nothing is absorbed between the two.", "The transition across r²SCAN+rVV10's least direct gap, at Γ, is allowed: its Kane energy 2|p|²/m is 11.28 eV, as a mean over polarisations (17 across c and 0.00 along c). That is summed over the 2 transitions within about 0.03 eV of the lowest.", "Some polarisation reaches 1 per μm at 2.73 eV, and at 2.87 eV all of them do, a spread of 0.14 eV. By axis, it is first reached at 2.73 eV across c and 2.87 eV along c.", "Up to 10 eV, the mean ε₂, smoothed by 0.1 eV, has peaks of 2.0 at 2.9 eV, 5.6 at 5.6 eV and 7.5 at 7.3 eV.", "The mean index rises by 0.2371 from 656 to 486 nm, for an Abbe number of 6.0, which doesn't count, since the crystal absorbs at or near those wavelengths.", "Sunlight (AM1.5G) offers 7.6 mA/cm² above the band gap of 2.39 eV, of which a film 500 nm thick on a mirror, with no reflection at its front, absorbs 3.7 by direct transitions. With only the radiative loss of a perfect absorber with that gap, a film's efficiency would be 7.0%. With so indirect a gap a real film also absorbs with a phonon's help, as silicon does, and could be far more efficient."]}, "run_times": {"this_property": ["Our DFT code, HSE06 single point with band energies (8 atoms, 100 k-points, bands at 2 k-points): 29 s on 16 vCPUs (Intel Xeon).", "Our DFT code, r²SCAN+rVV10 single point with independent-particle optics (8 atoms, 169 k-points, 56 bands, k·p interpolation between the k-points): 25 s on 4 vCPUs (Intel Xeon).", "Our DFT code, r²SCAN+rVV10 single point with independent-particle optics (8 atoms, 169 k-points, 1 k-point for the optics, 23 empty bands): 17 s on 4 vCPUs (Intel Xeon).", "Together these used 11 vCPU-minutes."]}}